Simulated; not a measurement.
{"formula": "Fe(SeO4)F", "space_group": "C2/c", "property": "infrared spectrum", "method": {"name": "r²SCAN+U (U = 2.5 eV on Fe), from the harmonic vibrations at Γ and the Born charges, with those charges from Berry phases, and with the electronic permittivity in HSE06", "program": "dft", "known_error": "In our tests of r²SCAN on 200 measured infrared and Raman lines of 41 crystals, half of the frequencies were within 1.6% and nine in ten within 7%, soft ones worst, but no intensity was compared with a measurement; none of those tests was on a magnet."}, "notes": ["In our tests HSE06's electronic permittivity was 5% below the measured one in MnO, and 7 to 25% below PBEsol+U's in four oxides.", "By symmetry, the optical modes are 8Ag + 10Bg, seen in Raman spectra alone; and 10Au + 11Bu, seen in infrared spectra alone.", "Only a few kinds of bond are examined in naming a mode's motion, so it may also stretch others.", "The lines are at their harmonic, transverse frequencies. Stability away from Γ wasn't calculated. Intensities are areas, averaged over directions and for a mole of the formula as it's written. A relative one has the largest as 100, and is null where symmetry forbids the line. Brackets give the direction of the field that is absorbed. Only the main shares of the kinetic energy are given.", "The remaining notes are on the crystal's structure and ground state.", "In our tests on oxides, the gap in r²SCAN with a U missed measured ones by 0.5 eV on average, and was about as often too wide as too narrow.", "r²SCAN+U can choose the wrong magnetic order, or give one to a crystal that really has none."], "caution": "Some of these results are doubtful; see the notes after them.", "structure": {"cell": {"a": 7.587, "b": 7.308, "c": 7.513, "beta": 120.13}, "sites": [["Fe", "4a", 0, 0, 0], ["Se", "4e", 0, 0.3881, 0.25], ["O", "8f", 0.0185, 0.2639, 0.4416], ["O", "8f", 0.1975, 0.4757, 0.8385], ["F", "4e", 0, 0.9303, 0.25]], "relaxed_in": "r²SCAN+U (U = 2.5 eV on Fe)", "starting_structure": "a calculated one, made by putting other elements into a structure from the Materials Project or the Crystallography Open Database and relaxing it with the learned potential PET-OMat"}, "values": {"infrared_active_lines": 21, "strongest_line_cm-1": 853, "its_intensity_km_per_mol": 1134, "total_intensity_km_per_mol": 5132, "highest_polar_longitudinal_frequency_cm-1": 975, "lines": [{"frequency_cm-1": 78, "symmetry": "Bg", "relative_intensity": null, "raman_active": true, "kinetic_energy": "O 58%, Se 23%, F 19%"}, {"frequency_cm-1": 108, "symmetry": "Bg", "relative_intensity": null, "raman_active": true, "kinetic_energy": "O 52%, Se 36%", "motion": "shifts SeO₄ groups"}, {"frequency_cm-1": 119, "symmetry": "Au (∥ b)", "relative_intensity": 0, "raman_active": false, "kinetic_energy": "O 90%", "motion": "turns SeO₄ groups"}, {"frequency_cm-1": 122, "symmetry": "Bu (⊥ b)", "relative_intensity": 0, "raman_active": false, "kinetic_energy": "Fe 63%, O 19%"}, {"frequency_cm-1": 155, "symmetry": "Ag", "relative_intensity": null, "raman_active": true, "kinetic_energy": "O 98%", "motion": "turns SeO₄ groups"}, {"frequency_cm-1": 157, "symmetry": "Bu (⊥ b)", "relative_intensity": 1, "raman_active": false, "kinetic_energy": "O 47%, F 35%"}, {"frequency_cm-1": 164, "symmetry": "Bg", "relative_intensity": null, "raman_active": true, "kinetic_energy": "O 49%, Se 33%, F 19%"}, {"frequency_cm-1": 180, "symmetry": "Au (∥ b)", "relative_intensity": 2, "raman_active": false, "kinetic_energy": "F 56%, Fe 16%"}, {"frequency_cm-1": 182, "symmetry": "Ag", "relative_intensity": null, "raman_active": true, "kinetic_energy": "Se 63%, O 37%", "motion": "shifts SeO₄ groups"}, {"frequency_cm-1": 184, "symmetry": "Bu (⊥ b)", "relative_intensity": 9, "raman_active": false, "kinetic_energy": "Fe 52%, O 39%"}, {"frequency_cm-1": 212, "symmetry": "Au (∥ b)", "relative_intensity": 13, "raman_active": false, "kinetic_energy": "Fe 81%, O 18%"}, {"frequency_cm-1": 213, "symmetry": "Bu (⊥ b)", "relative_intensity": 33, "raman_active": false, "kinetic_energy": "F 49%, Fe 28%, O 22%"}, {"frequency_cm-1": 235, "symmetry": "Ag", "relative_intensity": null, "raman_active": true, "kinetic_energy": "F 92%"}, {"frequency_cm-1": 239, "symmetry": "Bu (⊥ b)", "relative_intensity": 22, "raman_active": false, "kinetic_energy": "O 69%, Fe 26%"}, {"frequency_cm-1": 251, "symmetry": "Bg", "relative_intensity": null, "raman_active": true, "kinetic_energy": "F 50%, O 49%"}, {"frequency_cm-1": 286, "symmetry": "Au (∥ b)", "relative_intensity": 5, "raman_active": false, "kinetic_energy": "O 61%, Fe 31%", "motion": "bends SeO₄ groups"}, {"frequency_cm-1": 286, "symmetry": "Bg", "relative_intensity": null, "raman_active": true, "kinetic_energy": "O 70%, Se 24%", "motion": "turns SeO₄ groups"}, {"frequency_cm-1": 304, "symmetry": "Ag", "relative_intensity": null, "raman_active": true, "kinetic_energy": "O 98%", "motion": "bends SeO₄ groups"}, {"frequency_cm-1": 315, "symmetry": "Au (∥ b)", "relative_intensity": 11, "raman_active": false, "kinetic_energy": "O 44%, Fe 42%"}, {"frequency_cm-1": 327, "symmetry": "Bu (⊥ b)", "relative_intensity": 32, "raman_active": false, "kinetic_energy": "O 84%"}, {"frequency_cm-1": 368, "symmetry": "Bg", "relative_intensity": null, "raman_active": true, "kinetic_energy": "O 74%, Se 23%", "motion": "bends SeO₄ groups"}, {"frequency_cm-1": 376, "symmetry": "Bu (⊥ b)", "relative_intensity": 5, "raman_active": false, "kinetic_energy": "O 36%, Se 33%, Fe 31%"}, {"frequency_cm-1": 380, "symmetry": "Ag", "relative_intensity": null, "raman_active": true, "kinetic_energy": "O 95%", "motion": "bends SeO₄ groups"}, {"frequency_cm-1": 381, "symmetry": "Au (∥ b)", "relative_intensity": 0, "raman_active": false, "kinetic_energy": "Fe 71%, F 18%", "motion": "stretches Fe–F"}, {"frequency_cm-1": 401, "symmetry": "Au (∥ b)", "relative_intensity": 20, "raman_active": false, "kinetic_energy": "O 82%, Fe 15%", "motion": "bends SeO₄ groups"}, {"frequency_cm-1": 438, "symmetry": "Bu (⊥ b)", "relative_intensity": 18, "raman_active": false, "kinetic_energy": "O 47%, Se 21%, Fe 17%"}, {"frequency_cm-1": 451, "symmetry": "Bg", "relative_intensity": null, "raman_active": true, "kinetic_energy": "O 75%, Se 18%", "motion": "bends SeO₄ groups"}, {"frequency_cm-1": 460, "symmetry": "Ag", "relative_intensity": null, "raman_active": true, "kinetic_energy": "O 84%", "motion": "bends SeO₄ groups"}, {"frequency_cm-1": 472, "symmetry": "Bu (⊥ b)", "relative_intensity": 29, "raman_active": false, "kinetic_energy": "F 68%, O 17%", "motion": "stretches Fe–F"}, {"frequency_cm-1": 481, "symmetry": "Au (∥ b)", "relative_intensity": 0, "raman_active": false, "kinetic_energy": "O 73%, Se 16%", "motion": "bends SeO₄ groups"}, {"frequency_cm-1": 486, "symmetry": "Bg", "relative_intensity": null, "raman_active": true, "kinetic_energy": "F 83%", "motion": "stretches Fe–F"}, {"frequency_cm-1": 833, "symmetry": "Ag", "relative_intensity": null, "raman_active": true, "kinetic_energy": "O 83%, Se 17%", "motion": "stretches Se–O antisymmetrically"}, {"frequency_cm-1": 834, "symmetry": "Bu (⊥ b)", "relative_intensity": 63, "raman_active": false, "kinetic_energy": "O 81%, Se 18%", "motion": "stretches Se–O antisymmetrically"}, {"frequency_cm-1": 837, "symmetry": "Bg", "relative_intensity": null, "raman_active": true, "kinetic_energy": "O 81%, Se 19%", "motion": "stretches Se–O antisymmetrically"}, {"frequency_cm-1": 840, "symmetry": "Au (∥ b)", "relative_intensity": 86, "raman_active": false, "kinetic_energy": "O 82%, Se 18%", "motion": "stretches Se–O antisymmetrically"}, {"frequency_cm-1": 853, "symmetry": "Bu (⊥ b)", "relative_intensity": 100, "raman_active": false, "kinetic_energy": "O 81%, Se 19%", "motion": "stretches Se–O antisymmetrically"}, {"frequency_cm-1": 897, "symmetry": "Au (∥ b)", "relative_intensity": 0, "raman_active": false, "kinetic_energy": "O 97%", "motion": "stretches Se–O symmetrically"}, {"frequency_cm-1": 905, "symmetry": "Ag", "relative_intensity": null, "raman_active": true, "kinetic_energy": "O 98%", "motion": "stretches Se–O symmetrically"}, {"frequency_cm-1": 927, "symmetry": "Bg", "relative_intensity": null, "raman_active": true, "kinetic_energy": "O 79%, Se 18%", "motion": "stretches Se–O antisymmetrically"}]}, "ground_state": {"method": "r²SCAN+U", "program": "dft", "energy_above_hull_meV_per_atom": 0, "magnetic_order": "antiferromagnetic"}, "notes_on_the_results": {"notes": ["The second strongest line, at 840 cm⁻¹, is 86% as strong as the strongest, so a small error could make them change places.", "The Born charges, as means over directions and each element's atoms, are 4.16 for Fe, 4.23 for Se, −1.75 for O and −1.39 for F. A line's dipole needn't follow from the mean Born charges, since their principal values run from 3.07 to 5.07 for Fe, from −3.41 to −0.89 for O and from −2.62 to −0.76 for F."]}, "run_times": {"this_property": ["r²SCAN+U finite-difference Γ-point phonons with their ground state (28 atoms, 48 k-points, spin-polarised): 8.2 min on 16 vCPUs (Intel Xeon).", "r²SCAN+U single point with Berry-phase polarisation, 22 runs (28 atoms, 4×4×4 k-mesh, spin-polarised): 8 to 79 s each on 16 vCPUs, summing to 15 min.", "HSE06 single point (28 atoms, 16 k-points, spin-polarised): 54 s on 16 vCPUs (Intel Xeon).", "HSE06 DFPT permittivity and Born charges with their ground state (28 atoms, 16 k-points, further k-points of its own for the field's response, spin-polarised): 11 min on 32 vCPUs (Intel Xeon).", "Together these used 12 vCPU-hours."]}}